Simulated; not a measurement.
{"formula": "HfTaNb2C4", "space_group": "P2/m", "property": "orbital make-up of the electronic states", "method": {"name": "r²SCAN, with Löwdin's projections of the states", "program": "our DFT code", "known_error": "In our tests on 61 crystals, our DFT code and VASP agreed within 0.05 eV on a centre and 1 point on a share nine times in ten, but another choice of orbitals often changes a share by 10 to 60% of itself, and typically moves a centre by 0.1 eV, or by 0.3 for an early metal's d and 0.7 for a metal's p."}, "notes": ["Our DFT code projects the states on free atoms' orbitals, made orthogonal by Löwdin's method, and our own script averages over energy, so counts and shares are approximate.", "A shell's centre is the mean energy of the middle 80% of its filled states, over all its element's atoms, and its marks are the means around their 10% and 90% points. Its count includes its share of the bonds, so a formally empty shell has one too.", "Energies are from the Fermi level, and states are counted down to −17 eV. A shell may have gaps between its marks, so its centre is a mean and needn't be a level. Weight in a distant band can pull a mark far out, and the centre too.", "Densities of states are of both spins, and are converged to about 5%, except beside narrow peaks and in dips. Those at the Fermi level are averaged over about 0.1 eV, so beside a steep edge they take in its tail.", "The rest of the states lies in shells that aren't named, such as most elements' outer s, or in no orbital, as between the atoms. Most metals' empty p shells aren't projected on, so their neighbours' counts and shares take in part of that weight.", "These states are calculated without spin–orbit coupling, which would split Hf 5d and Ta 5d."], "values": {"filled_shells": {"Hf 5d": {"electrons_per_atom": 2.9, "centre_eV": null, "lower_mark_eV": null, "upper_mark_eV": -1.9}, "Ta 5d": {"electrons_per_atom": 3.6, "centre_eV": null, "lower_mark_eV": null, "upper_mark_eV": -1.6}, "Nb 4d": {"electrons_per_atom": 3.9, "centre_eV": null, "lower_mark_eV": null, "upper_mark_eV": -1.0}, "C 2p": {"electrons_per_atom": 3.3, "centre_eV": -4.35, "lower_mark_eV": -6.3, "upper_mark_eV": -1.9}}, "states_at_the_fermi_level_per_eV_per_atom": 0.33, "mean_states_per_eV_per_atom_in_ranges_from_the_fermi_level": {"−1.5 to 0 eV": 0.24, "−0.3 to 0 eV": 0.28, "0 to 0.3 eV": 0.33, "0 to 1.5 eV": 0.36}, "shares_at_the_fermi_level_percent": {"Nb 4d": 48, "C 2p": 26, "Ta 5d": 14, "Hf 5d": 8, "the rest": 4}, "states_at_the_fermi_level_per_eV_per_atom_of_its_element": {"Hf 5d": 0.2, "Ta 5d": 0.37, "Nb 4d": 0.63, "C 2p": 0.17}}, "structure": {"cell": {"a": 5.524, "b": 3.188, "c": 5.529, "beta": 109.35}, "sites": [["Hf", "1a", 0, 0, 0], ["Ta", "1e", 0.5, 0.5, 0], ["Nb", "1f", 0, 0.5, 0.5], ["Nb", "1g", 0.5, 0, 0.5], ["C", "2m", 0.2549, 0, 0.7512], ["C", "2n", 0.2554, 0.5, 0.2523]], "relaxed_in": "r²SCAN", "starting_structure": "a calculated one from the Alexandria database"}, "ground_state": {"method": "r²SCAN", "program": "our DFT code", "energy_above_hull_meV_per_atom": 10, "magnetic_order": "none"}, "notes_on_the_results": {"notes": ["Part of Hf 5d lies far down, among the s bands, which pull its lower mark down to −11.8 eV, and can pull its centre too, which comes out at −5.04 eV, so neither is given as a value.", "Part of Ta 5d lies far down, among the s bands, which pull its lower mark down to −10.8 eV, and can pull its centre too, which comes out at −4.91 eV, so neither is given as a value.", "Part of Nb 4d lies far down, among the s bands, which pull its lower mark down to −10.1 eV, and can pull its centre too, which comes out at −4.53 eV, so neither is given as a value.", "Within 1.5 eV of the Fermi level the density of states, per eV and atom and averaged over about 0.1 eV, is highest (0.50) at the upper end of that range. Within 1.5 eV of the Fermi level it is lowest (0.14) at the lower end of that range."]}, "run_times": {"this_property": ["Our DFT code, r²SCAN single point with density of states (8 atoms, 539 k-points, 3,549-point k-mesh for the density of states): 47 s on 16 vCPUs (Intel Xeon)."]}}